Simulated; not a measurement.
{"formula": "TiGe2F8", "space_group": "C2/m", "property": "infrared spectrum", "method": {"name": "r²SCAN+U+rVV10 (U = 1.4 eV on Ti), from the harmonic vibrations at Γ and the Born charges, with the response to a field in r²SCAN+U (U = 1.4 eV on Ti)", "program": "dft", "known_error": "In our tests of r²SCAN on 200 measured infrared and Raman lines of 41 crystals, half of the frequencies were within 1.6% and nine in ten within 7%, soft ones worst, but no intensity was compared with a measurement."}, "notes": ["By symmetry, the optical modes are 9Ag + 6Bg, seen in Raman spectra alone; and 6Au + 9Bu, seen in infrared spectra alone.", "Only a few kinds of bond are examined in naming a mode's motion, so it may also stretch others.", "The lines are at their harmonic, transverse frequencies, and a negative one is imaginary. Stability away from Γ wasn't calculated. Intensities are areas, averaged over directions and for a mole of the formula as it's written. A relative one has the largest as 100, and is null where symmetry forbids the line. Brackets give the direction of the field that is absorbed. Only the main shares of the kinetic energy are given.", "The remaining notes are on the crystal's structure and ground state.", "In our tests on five chlorides and bromides, the gap in r²SCAN with a U was up to 1.5 eV too narrow. We have tested no fluoride, whose gap may be several eV too narrow."], "caution": "Some of these results are doubtful; see the notes after them.", "values": {"infrared_active_lines": 15, "strongest_line_cm-1": null, "as_calculated_for_the_unstable_structure": {"strongest_line_cm-1": null, "its_intensity_km_per_mol": null, "total_intensity_km_per_mol": 6420, "highest_polar_longitudinal_frequency_cm-1": 669, "lines": [{"frequency_cm-1": -66, "symmetry": "Au (∥ b)", "relative_intensity": 100, "raman_active": false, "kinetic_energy": "F 53%, Ge 47%"}, {"frequency_cm-1": 19, "symmetry": "Bu (⊥ b)", "relative_intensity": 76, "raman_active": false, "kinetic_energy": "F 49%, Ge 48%"}, {"frequency_cm-1": 38, "symmetry": "Bg", "relative_intensity": null, "raman_active": true, "kinetic_energy": "F 93%"}, {"frequency_cm-1": 93, "symmetry": "Ag", "relative_intensity": null, "raman_active": true, "kinetic_energy": "Ge 73%, F 27%"}, {"frequency_cm-1": 99, "symmetry": "Bg", "relative_intensity": null, "raman_active": true, "kinetic_energy": "Ge 73%, F 27%"}, {"frequency_cm-1": 106, "symmetry": "Bg", "relative_intensity": null, "raman_active": true, "kinetic_energy": "F 85%"}, {"frequency_cm-1": 121, "symmetry": "Au (∥ b)", "relative_intensity": 2, "raman_active": false, "kinetic_energy": "F 95%"}, {"frequency_cm-1": 140, "symmetry": "Bu (⊥ b)", "relative_intensity": 8, "raman_active": false, "kinetic_energy": "F 58%, Ge 33%"}, {"frequency_cm-1": 144, "symmetry": "Au (∥ b)", "relative_intensity": 0, "raman_active": false, "kinetic_energy": "F 99%"}, {"frequency_cm-1": 146, "symmetry": "Ag", "relative_intensity": null, "raman_active": true, "kinetic_energy": "F 68%, Ge 32%"}, {"frequency_cm-1": 150, "symmetry": "Bu (⊥ b)", "relative_intensity": 3, "raman_active": false, "kinetic_energy": "F 81%"}, {"frequency_cm-1": 168, "symmetry": "Ag", "relative_intensity": null, "raman_active": true, "kinetic_energy": "Ge 56%, F 44%"}, {"frequency_cm-1": 188, "symmetry": "Bg", "relative_intensity": null, "raman_active": true, "kinetic_energy": "F 100%"}, {"frequency_cm-1": 212, "symmetry": "Au (∥ b)", "relative_intensity": 0, "raman_active": false, "kinetic_energy": "F 86%"}, {"frequency_cm-1": 241, "symmetry": "Bu (⊥ b)", "relative_intensity": 3, "raman_active": false, "kinetic_energy": "F 93%"}, {"frequency_cm-1": 265, "symmetry": "Bg", "relative_intensity": null, "raman_active": true, "kinetic_energy": "F 98%"}, {"frequency_cm-1": 267, "symmetry": "Ag", "relative_intensity": null, "raman_active": true, "kinetic_energy": "F 93%"}, {"frequency_cm-1": 268, "symmetry": "Bu (⊥ b)", "relative_intensity": 2, "raman_active": false, "kinetic_energy": "F 71%, Ti 28%"}, {"frequency_cm-1": 285, "symmetry": "Au (∥ b)", "relative_intensity": 0, "raman_active": false, "kinetic_energy": "F 83%"}, {"frequency_cm-1": 295, "symmetry": "Ag", "relative_intensity": null, "raman_active": true, "kinetic_energy": "F 91%"}, {"frequency_cm-1": 314, "symmetry": "Ag", "relative_intensity": null, "raman_active": true, "kinetic_energy": "F 97%"}, {"frequency_cm-1": 326, "symmetry": "Bu (⊥ b)", "relative_intensity": 4, "raman_active": false, "kinetic_energy": "F 80%, Ti 20%"}, {"frequency_cm-1": 400, "symmetry": "Bg", "relative_intensity": null, "raman_active": true, "kinetic_energy": "F 97%", "motion": "stretches Ti–F"}, {"frequency_cm-1": 416, "symmetry": "Ag", "relative_intensity": null, "raman_active": true, "kinetic_energy": "F 99%", "motion": "stretches Ti–F"}, {"frequency_cm-1": 458, "symmetry": "Bu (⊥ b)", "relative_intensity": 16, "raman_active": false, "kinetic_energy": "F 60%, Ti 24%, Ge 16%", "motion": "stretches Ge–F and Ti–F"}, {"frequency_cm-1": 483, "symmetry": "Ag", "relative_intensity": null, "raman_active": true, "kinetic_energy": "F 82%, Ge 18%", "motion": "stretches Ge–F"}, {"frequency_cm-1": 496, "symmetry": "Au (∥ b)", "relative_intensity": 99, "raman_active": false, "kinetic_energy": "Ti 56%, F 40%", "motion": "stretches Ti–F"}, {"frequency_cm-1": 499, "symmetry": "Bu (⊥ b)", "relative_intensity": 70, "raman_active": false, "kinetic_energy": "F 53%, Ti 42%", "motion": "stretches Ti–F"}, {"frequency_cm-1": 545, "symmetry": "Bu (⊥ b)", "relative_intensity": 88, "raman_active": false, "kinetic_energy": "F 68%, Ti 27%", "motion": "stretches Ti–F"}, {"frequency_cm-1": 598, "symmetry": "Ag", "relative_intensity": null, "raman_active": true, "kinetic_energy": "F 99%", "motion": "stretches Ti–F"}]}}, "structure": {"cell": {"a": 9.153, "b": 7.035, "c": 5.028, "beta": 105.05}, "sites": [["Ti", "2a", 0, 0, 0], ["Ge", "4i", 0.3533, 0, 0.7223], ["F", "4i", 0.1253, 0, 0.755], ["F", "4i", 0.3906, 0, 0.1005], ["F", "8j", 0.1218, 0.188, 0.2123]], "relaxed_in": "r²SCAN+U+rVV10 (U = 1.4 eV on Ti)", "starting_structure": "a calculated one from the Alexandria database"}, "ground_state": {"method": "r²SCAN+U+rVV10", "program": "dft", "energy_above_hull_meV_per_atom": 31, "magnetic_order": "none"}, "notes_on_the_results": {"notes": ["The mode at 66i cm⁻¹ would give the strongest line if its frequency were real. The second strongest line, at 496 cm⁻¹, is 99% as strong as the strongest, so a small error could make them change places. No line or strength counts as a value, since the structure is unstable.", "The Born charges, as means over directions and each element's atoms, are 5.24 for Ti, 3.01 for Ge and −1.41 for F. A line's dipole needn't follow from the mean Born charges, since their principal values run from −3.32 to −0.48 for F.", "An imaginary frequency means that in r²SCAN+U+rVV10 the crystal would distort along that vibration. Moving the atoms along the vibration at 66i cm⁻¹ would lower the space group to C2."]}, "run_times": {"this_property": ["r²SCAN+U+rVV10 finite-difference Γ-point phonons with their ground state (11 atoms, 105 k-points): 44 s on 16 vCPUs (AMD EPYC).", "r²SCAN+U DFPT permittivity and Born charges with their ground state (11 atoms, 105 k-points, further k-points of its own for the field's response): 31 s on 16 vCPUs (AMD EPYC).", "Together these used 20 vCPU-minutes."]}}